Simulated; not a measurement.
{"formula": "Mg3Rh3Bi", "space_group": "R-3m", "property": "band gap", "method": {"name": "HSE06, without phonons or spin–orbit coupling, but for the values that name the coupling", "program": "dft", "known_error": "In our tests HSE06 closed several narrow gaps, of up to 0.3 eV, and an optical one of 0.75 eV. A zero can also be false where the real crystal has a lower symmetry."}, "structure": {"cell": {"a": 8.907, "c": 5.408}, "sites": [["Mg", "9d", 0.5, 0, 0.5], ["Rh", "9e", 0.5, 0, 0], ["Bi", "3b", 0, 0, 0.5]], "relaxed_in": "r²SCAN", "starting_structure": "a calculated one from the Alexandria database"}, "values": {"band_gap_eV": 0.0, "band_gap_with_spin_orbit_eV": 0.0}, "ground_state": {"method": "r²SCAN", "program": "dft", "energy_above_hull_meV_per_atom": 41, "band_gap_eV": 0.0, "band_gap_with_spin_orbit_eV": 0.0, "magnetic_order": "none"}, "notes_on_the_results": {"notes": ["When HSE06 is made self-consistent with spin–orbit coupling, there is still no gap."]}, "run_times": {"this_property": ["HSE06 single point with band energies (7 atoms, 5×5×5 k-mesh, bands at 10 k-points): 26 s on 16 vCPUs (AMD EPYC).", "r²SCAN+SOC single point with band energies (7 atoms, 6×6×6 k-mesh, with a search for the band edges over many further k-points): 10 s on 16 vCPUs (AMD EPYC).", "HSE06+SOC single point with band energies (7 atoms, 5×5×5 k-mesh, bands at 3 k-points): 2.9 min on 16 vCPUs (AMD EPYC).", "Together these used 57 vCPU-minutes."]}}